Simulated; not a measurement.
{"formula": "Am2CmN3", "space_group": "P-3m1", "property": "relaxed structure and formation energy", "method": {"name": "r²SCAN", "program": "dft", "known_error": "On compounds of Pa to Cm in our tests, with or without rVV10, it missed over 50 measured formation enthalpies by 0.07 to 0.08 eV per atom and 147 volumes by 2.2% on average."}, "notes": ["DFT took every step of the relaxation. No distortion of lower symmetry was looked for, except any that an order of spins or orbitals brings, so the crystal may be unstable against one.", "The values with spin–orbit coupling rest on a further run, with no atom moved and the spins started along c. All the others leave it out. With Pa to Cm we haven't tested the coupling's effect on the formation energy against measurement, and it can differ much between functionals and between programs.", "The hull is built from a list of measured and predicted phases of these elements, in the same method. Most of those were relaxed by a learned potential and then loosely by DFT, which in a few left the potential's cell as it was.", "In our tests the cohesive energies of Th to Cm missed by up to 1 eV per atom.", "The density takes Am's mass number as 243.", "The density takes Cm's mass number as 247.", "The states at the Fermi level are averaged over about 0.1 eV.", "A label such as N1 counts that element's sites, in the structure's order.", "Our list of phases has no other structure of this formula, so none was compared.", "Nearly all the compounds of Am and Cm from which the hull is built are copies of like elements' compounds, so a missing competing phase is likelier than usual.", "A partly filled 5f shell has several states in r²SCAN, and a calculation can end in one that is up to 0.1 eV per atom above the lowest, with another gap and another ranking of the magnetic orders. In our tests, r²SCAN's volumes for metals with moments on americium ran from 4 to 15% too large. In our tests against measurement, r²SCAN bound trivalent americium too weakly, by about 0.8 eV for each Am atom, and tetravalent by 0.4. So it can make americium divalent where it really isn't.", "The moments on americium are the spins alone, without the orbital moment. In trivalent americium, the usual kind, the orbital moment cancels the spin, so americium may really have no moment.", "DFT can miss strong correlation in the 5f bands of americium, so the real states at the Fermi level may be quite different.", "r²SCAN can give a metal moments that are too large, or that the real one lacks, and can choose the wrong order."], "caution": "Some of these results are doubtful; see the notes after them.", "values": {"formation_energy_eV_per_atom": -1.389, "energy_above_hull_meV_per_atom": 5, "cohesive_energy_eV_per_atom": 5.18, "band_gap_eV": 0.0, "states_at_fermi_level_per_eV_per_atom": 0.83, "unenhanced_sommerfeld_coefficient_mJ_per_K2_per_mol_of_atoms": 1.96, "density_g_per_cm3": 13.64, "volume_Å3_per_atom": 15.73, "magnetic_order": "ferromagnetic", "kind_of_order_is_decided_in_this_method": true, "net_moment_μB_per_formula_unit": 19.0, "formation_energy_with_spin_orbit_eV_per_atom": -1.467, "band_gap_with_spin_orbit_eV": 0.0, "states_at_fermi_level_with_spin_orbit_per_eV_per_atom": 1.03, "dimensions_of_bonding": 3, "is_polar": false, "nearest_neighbours_Å": {"Am–N": 2.5, "Cm–N": 2.51}, "neighbours": {"Am": "6 N at 2.50 Å [AmN₆ octahedron]", "Cm": "6 N at 2.51 Å [CmN₆ octahedron]", "N1": "6 Am at 2.50 Å", "N2": "3 Am at 2.50 Å and 3 Cm at 2.51 Å"}, "shortest_distances_of_other_pairs_Å": {"Am–Am": 3.54, "Am–Cm": 3.54, "Cm–Cm": 3.55}, "lowest_mixture_of_other_formulas": [{"formula": "AmCmN2", "space_group": "R-3m", "share_of_atoms": 0.667, "formation_energy_eV_per_atom": -1.441, "structure_is_by_analogy": true}, {"formula": "AmN", "space_group": "Fm-3m", "share_of_atoms": 0.333, "formation_energy_eV_per_atom": -1.298, "structure_is_by_analogy": true}], "energy_above_that_mixture_meV_per_atom": 5}, "structure": {"cell": {"a": 3.545, "c": 8.671}, "sites": [["Am", "2d", "1/3", "2/3", 0.3335], ["Cm", "1a", 0, 0, 0], ["N", "1b", 0, 0, 0.5], ["N", "2d", "1/3", "2/3", 0.8328]], "relaxed_in": "r²SCAN", "before_relaxation": {"source": "a guess, made by putting other elements into another crystal's structure, with its cell estimated from like compounds, by learned potentials and a fit to DFT's volumes", "space_group": "P-3m1", "cell": {"a": 3.568, "c": 8.738}, "sites": [["Am", "2d", "1/3", "2/3", 0.3319], ["Cm", "1a", 0, 0, 0], ["N", "1b", 0, 0, 0.5], ["N", "2d", "1/3", "2/3", 0.8373]]}}, "notes_on_the_results": {"notes": ["Through its 6 N, Am shares edges with 9 Am and 3 Cm, and corners with 3 Am (Am–N–Am 180°) and 3 Cm. Through its 6 N, Cm shares edges with 6 Am and 6 Cm, and corners with 6 Am.", "The formation energy is relative to distorted double hcp Am (antiferromagnetic in r²SCAN, unlike the real metal), antiferromagnetic distorted double hcp Cm and N₂ molecules.", "The relaxed crystal is itself among the listed phases, one built by analogy with a form of Sm₂GdN₃.", "Americium and curium have no stable isotopes, so this crystal is radioactive.", "Spin–orbit coupling's change in the states at the Fermi level is so large that it may come from a sharp peak in the density of states, and is then unreliable."]}, "run_times": {"relaxation_and_ground_state": ["r²SCAN single point, 6 runs (spin-polarised): from 23 s (6 atoms, 144 k-points) to 1.9 min (6 atoms, 1,125 k-points) on 4 vCPUs (Intel Xeon), summing to 4.7 min.", "r²SCAN single point, 6 runs (spin-polarised): from 13 s (24 atoms, 100 k-points, light settings) to 47 s (12 atoms, 200 k-points, light settings) on 16 vCPUs (Intel Xeon), summing to 3.3 min.", "r²SCAN relaxation, 3 runs (spin-polarised): from 58 s (6 atoms, 540 k-points, 8 steps) to 3.0 min (12 atoms, 216 k-points, 7 steps) on 16 vCPUs (Intel Xeon), summing to 5.7 min.", "r²SCAN single point with band energies (6 atoms, 1,125 k-points, bands at 316 k-points, spin-polarised): 42 s on 16 vCPUs (Intel Xeon).", "r²SCAN single point with band energies, 2 runs (6 atoms, 1,125 k-points, spin-polarised): 94 s (bands at 30 k-points) and 97 s (bands at 34 k-points) on 4 vCPUs (Intel Xeon).", "r²SCAN single point with density of states (6 atoms, 243 k-points, 1,944-point k-mesh for the density of states, spin-polarised): 13 s on 16 vCPUs (Intel Xeon).", "r²SCAN+SOC single point with density of states (6 atoms, 243 k-points, 1,944-point k-mesh for the density of states): 84 s on 16 vCPUs (Intel Xeon).", "Together these used 3.5 vCPU-hours."]}}